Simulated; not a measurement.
{"formula": "BaCoSi2", "space_group": "Pmmn", "property": "orbital make-up of the electronic states", "method": {"name": "r²SCAN, with Löwdin's projections of the states", "program": "our DFT code", "known_error": "In our tests on 61 crystals, our DFT code and VASP agreed within 0.05 eV on a centre and 1 point on a share nine times in ten, but another choice of orbitals often changes a share by 10 to 60% of itself, and typically moves a centre by 0.1 eV, or by 0.3 for an early metal's d and 0.7 for a metal's p."}, "notes": ["Our DFT code projects the states on free atoms' orbitals, made orthogonal by Löwdin's method, and our own script averages over energy, so counts and shares are approximate.", "A shell's centre is the mean energy of the middle 80% of its filled states, over all its element's atoms, and its marks are the means around their 10% and 90% points. Its count includes its share of the bonds, so a formally empty shell has one too.", "Energies are from the Fermi level, and states are counted down to −12 eV, or −17 for Ba 5p and Si 3p. A shell may have gaps between its marks, so its centre is a mean and needn't be a level. Weight in a distant band can pull a mark far out, and the centre too.", "Densities of states are of both spins, and are converged to about 5%, except beside narrow peaks and in dips. Those at the Fermi level are averaged over about 0.1 eV, so beside a steep edge they take in its tail.", "The rest of the states lies in shells that aren't named, such as most elements' outer s, or in no orbital, as between the atoms. Most metals' empty p shells aren't projected on, so their neighbours' counts and shares take in part of that weight.", "The empty d shell of Ba is projected on for the shares, and not for the counts.", "The d shell of Ba is wide enough to take in part of the neighbours' states, so its weight at the Fermi level can be too high.", "These states are calculated without spin–orbit coupling, which would split Ba 5p.", "The remaining notes are on the crystal's structure and ground state.", "r²SCAN puts the magnetic metals Cr, Fe and Co too low in energy beside many of their compounds, so one that has been made can seem unstable, most of all where that element is among its competing phases."], "values": {"filled_shells": {"Ba 5p": {"electrons_per_atom": 5.9, "centre_eV": -13.64, "lower_mark_eV": -14.1, "upper_mark_eV": -12.6}, "Co 3d": {"electrons_per_atom": 8.1, "centre_eV": -1.8, "lower_mark_eV": -3.9, "upper_mark_eV": -0.7}, "Si 3p": {"electrons_per_atom": 3.2, "centre_eV": -3.57, "lower_mark_eV": -8.7, "upper_mark_eV": -0.8}}, "states_at_the_fermi_level_per_eV_per_atom": 0.59, "mean_states_per_eV_per_atom_in_ranges_from_the_fermi_level": {"−1.5 to 0 eV": 0.94, "−0.3 to 0 eV": 0.48, "0 to 0.3 eV": 0.49, "0 to 1.5 eV": 0.39}, "shares_at_the_fermi_level_percent": {"Co 3d": 37, "Ba 5d": 28, "Si 3p": 26, "the rest": 10}, "states_at_the_fermi_level_per_eV_per_atom_of_its_element": {"Ba 5d": 0.66, "Co 3d": 0.87, "Si 3p": 0.3}}, "structure": {"origin_choice": 2, "cell": {"a": 3.872, "b": 6.454, "c": 6.472}, "sites": [["Ba", "2a", 0.25, 0.25, 0.1098], ["Co", "2b", 0.25, 0.75, 0.4212], ["Si", "4e", 0.25, 0.0547, 0.6127]], "relaxed_in": "r²SCAN", "starting_structure": "a calculated one from the Alexandria database"}, "ground_state": {"method": "r²SCAN", "program": "our DFT code", "energy_above_hull_meV_per_atom": 44, "magnetic_order": "none"}, "notes_on_the_results": {"notes": ["Within 1.5 eV of the Fermi level the density of states, per eV and atom and averaged over about 0.1 eV, is highest (1.76) at −1.45 eV. It stays above half of that from −1.98 to −0.68 eV, which reaches beyond those 1.5 eV. Within 1.5 eV of the Fermi level it is lowest (0.27) at +1.00 eV."]}, "run_times": {"this_property": ["Our DFT code, r²SCAN single point with density of states, 2 runs (8 atoms, 324 k-points, 1,700-point k-mesh for the density of states): 18 s each on 16 vCPUs (AMD EPYC).", "Of these, the runs added for the analysis of the shells (methods run: r²SCAN) used 4.8 vCPU-minutes.", "Of these, the runs added for the analysis of the Fermi level (methods run: r²SCAN) used 4.8 vCPU-minutes.", "A calculation may also rest on runs that weren't added for it."]}}